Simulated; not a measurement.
{"material": "amorphous As₃₅Se₃₅Te₃₀", "family": "infrared chalcogenide glasses", "design": {"base": "As", "second": "Te", "second_percent": 30, "third": "Se", "third_percent": 35, "fourth": null, "fourth_percent": 0}, "nominal_atomic_percent": {"As": 35.0, "Se": 35.0, "Te": 30.0}, "method": "One cell of this glass, which learned potentials quenched from the melt and DFT then relaxed. One cell's values scatter about the glass's. The melts were cooled under a load, which was chosen to bring six trial glasses near their measured densities. So fast a quench leaves more disorder than a real glass has, and the composition may really crystallise or unmix. VASP then calculated the cells in r²SCAN+rVV10 at one k-point, without spin. A cell counts as relaxed if no force is over 0.15 eV/Å. A learned potential proposes how the ions follow a strain or a field, and directions in which it slides are pinned. That can leave one cell's modulus a fifth too high. The moduli are Voigt's averages, an upper bound. Neighbours are counted within 0.4 Å of the sum of their covalent radii but not across four-membered rings, and their means are over the atoms. The mean bond length averages each kind of bond's median. The formation energy is from the elements' crystals and molecules, whose runs had their own cutoff and k-meshes, with no correction. The electrons' responses are plain r²SCAN's. The spectrum is of independent electrons on a finer mesh, with the empty bands raised by HSE06's shift. Tauc's line is fitted where α is 100,000 to 400,000 per cm. The index is at 1550 nm, from that spectrum alone. The index leaves out the defects' absorption, below the Tauc gap or under 0.25 eV in r²SCAN. A nearly gapless cell's index can be a fifth from the others'.", "check_against_measurements": {"summary": "Against measurements on chalcogenide films and glasses, this method's mean error, and its root-mean-square error in a change, were: density 3% low and 4% (32 cases, and 1 with no value); Young's modulus 14% low and 20% (32 cases); index 7% high and 11% (18 cases); dielectric constant κ 4% high and 24% (8 cases, and 2 with no value); Tauc gap 22% low and 29% (27 cases). Over amorphous materials of all sorts, they were 1% high and 2% for 50 bond lengths, and 1% high and 13% for 53 coordination numbers. Between like materials the Tauc gap did no better than predicting no change. There were too few cases to judge dielectric constant κ. No formation energy or thermal conductivity was compared.", "properties": {"density": {"bar": "met", "least_change_taken_as_resolved": "10%"}, "Young's modulus": {"bar": "missed, with an error in a change of 20%, against a bar of 13% and 44% for predicting no change", "least_change_taken_as_resolved": "22%"}, "refractive index": {"bar": "missed, with an error in a change of 11%, against a bar of 3.5% and 22% for predicting no change", "least_change_taken_as_resolved": "13%"}, "mean bond length": {"bar": "missed, with an error in a change of 2.7% among films, against a bar of 2% and 22% for predicting no change", "least_change_taken_as_resolved": "4%"}, "mean coordination number": {"bar": "missed, with an error in a change of 13% (15% among films), against a bar of 10% and 69% for predicting no change", "least_change_taken_as_resolved": "17%"}}, "failed": {"Tauc gap, between like materials": "an error in a change of 29%, against a bar of 9% and 24% for predicting no change"}}, "atoms_in_the_cell": {"As": 34, "Se": 34, "Te": 29}, "density_g_per_cm3": 4.807, "youngs_modulus_gpa": 14.329, "mean_coordination": 2.412, "mean_bond_length_angstrom": 2.533, "formation_energy_ev_per_atom": 0.034, "refractive_index": 3.343, "tauc_gap_ev": 1.026, "bulk_modulus_gpa": 11.556, "shear_modulus_gpa": 5.539, "electronic_dielectric_constant": 10.036, "hse06_gap_between_levels_at_gamma_ev": 1.026, "failures": [], "structure_from_the_learned_potential": {"cubic_cell_side_angstrom": 14.452, "positions_angstrom": {"As": [[8.123, 8.176, 11.133], [5.202, 6.214, 12.345], [2.946, 8.61, 6.873], [11.133, 11.165, 9.479], [0.015, 4.275, 13.534], [13.712, 13.79, 6.187], [2.484, 5.122, 6.123], [5.75, 13.999, 1.133], [2.388, 4.11, 12.751], [7.827, 1.788, 12.23], [3.174, 2.326, 1.246], [7.515, 7.463, 2.301], [10.093, 7.119, 14.408], [13.833, 7.93, 12.588], [13.996, 6.467, 7.377], [5.13, 13.968, 13.198], [8.184, 11.329, 2.489], [2.411, 12.398, 11.479], [5.561, 10.786, 5.216], [10.33, 10.574, 11.744], [11.94, 11.683, 3.202], [7.981, 4.218, 11.588], [11.574, 6.937, 1.98], [12.042, 6.489, 11.57], [6.423, 11.274, 7.508], [13.027, 12.604, 12.414], [0.108, 0.151, 9.68], [4.13, 11.669, 8.411], [10.652, 13.746, 2.772], [6.32, 3.609, 2.077], [4.941, 10.586, 14.155], [10.168, 7.742, 7.699], [13.411, 4.774, 4.118], [10.991, 10.955, 5.364]], "Se": [[10.618, 12.829, 12.498], [3.409, 4.571, 0.433], [8.095, 7.365, 8.818], [0.173, 13.83, 2.352], [13.007, 0.888, 7.925], [7.325, 2.631, 5.65], [6.521, 13.717, 7.372], [12.569, 9.486, 13.831], [3.158, 9.573, 9.059], [10.373, 10.513, 1.814], [12.869, 11.55, 6.692], [14.39, 6.482, 0.009], [4.774, 11.902, 1.724], [11.786, 4.584, 2.297], [0.378, 4.252, 7.004], [13.375, 11.556, 10.243], [4.74, 12.274, 10.664], [2.708, 14.178, 13.159], [8.092, 10.579, 10.784], [8.129, 5.864, 0.591], [9.417, 12.72, 5.84], [3.044, 6.5, 8.015], [11.03, 5.207, 13.316], [5.743, 8.363, 11.387], [1.042, 5.07, 2.924], [11.78, 8.824, 9.107], [5.222, 8.475, 6.132], [4.039, 3.464, 6.884], [13.41, 0.555, 11.76], [4.372, 2.771, 3.278], [7.669, 9.843, 4.4], [2.256, 10.459, 12.821], [9.008, 3.695, 9.489], [5.483, 1.851, 12.803]], "Te": [[5.7, 4.557, 10.39], [13.357, 7.301, 4.947], [11.611, 5.458, 8.292], [9.753, 7.467, 3.812], [7.491, 13.918, 9.958], [8.168, 2.175, 3.225], [0.829, 2.525, 2.457], [6.105, 13.797, 4.587], [4.316, 8.261, 0.841], [1.979, 1.935, 9.841], [1.136, 12.003, 0.584], [13.799, 4.65, 10.979], [9.062, 1.764, 0.139], [0.284, 9.559, 1.562], [2.73, 8.911, 2.945], [2.233, 11.869, 5.074], [8.15, 13.44, 0.007], [3.422, 14.272, 4.22], [10.048, 14.412, 9.0], [7.648, 10.312, 0.075], [5.938, 5.752, 3.63], [12.499, 0.38, 1.305], [2.678, 6.494, 11.772], [2.705, 1.233, 7.182], [10.835, 2.149, 10.497], [10.932, 3.913, 6.137], [1.339, 12.802, 7.548], [10.762, 0.341, 5.189], [8.4, 4.973, 5.442]]}}, "structure_relaxed_by_dft": {"cubic_cell_side_angstrom": 14.559, "positions_angstrom": {"As": [[8.188, 8.441, 10.908], [5.369, 6.449, 12.06], [2.834, 8.589, 7.028], [11.411, 10.966, 9.784], [0.037, 4.645, 13.533], [13.766, 13.865, 6.409], [2.5, 5.196, 6.021], [5.878, 13.96, 0.993], [2.412, 4.341, 12.747], [7.84, 1.986, 12.259], [3.159, 2.4, 1.018], [7.495, 7.488, 2.291], [10.145, 7.191, 14.465], [13.887, 8.126, 12.413], [14.125, 6.431, 7.282], [5.192, 14.201, 13.167], [8.205, 11.298, 2.595], [2.455, 12.514, 11.654], [5.496, 10.742, 5.329], [10.407, 10.397, 12.016], [11.897, 11.688, 3.623], [8.149, 4.426, 11.284], [11.56, 7.009, 1.994], [11.962, 6.65, 11.577], [6.317, 11.313, 7.614], [13.34, 11.964, 12.762], [0.097, 0.222, 10.011], [3.982, 11.62, 8.571], [10.57, 13.733, 3.242], [6.396, 3.472, 1.929], [4.852, 10.537, 14.131], [10.488, 7.763, 7.56], [13.492, 4.754, 3.96], [10.97, 10.949, 5.784]], "Se": [[11.013, 12.634, 12.7], [3.486, 4.682, 0.334], [8.327, 7.793, 8.531], [0.036, 13.973, 2.74], [13.091, 0.828, 8.191], [7.402, 2.563, 5.527], [6.144, 13.744, 7.385], [12.8, 9.785, 13.806], [2.964, 9.536, 9.249], [10.467, 10.607, 2.025], [12.976, 11.614, 6.923], [14.519, 6.891, 14.387], [4.695, 11.964, 1.534], [11.765, 4.658, 2.242], [0.418, 4.225, 6.848], [13.692, 11.324, 10.45], [4.729, 12.343, 10.755], [2.805, 14.36, 13.233], [8.273, 10.845, 10.87], [8.168, 5.971, 0.519], [9.411, 12.698, 6.4], [3.019, 6.429, 8.022], [11.188, 5.3, 13.415], [5.791, 8.509, 10.854], [0.92, 5.162, 2.588], [12.147, 8.764, 8.991], [5.118, 8.482, 6.251], [4.043, 3.438, 6.627], [13.378, 0.875, 11.91], [4.408, 2.616, 3.054], [7.66, 9.825, 4.54], [2.384, 10.639, 13.117], [9.231, 3.765, 9.348], [5.517, 2.016, 12.879]], "Te": [[5.822, 4.674, 10.191], [13.422, 7.239, 4.851], [11.79, 5.389, 8.249], [9.722, 7.529, 3.791], [7.655, 0.196, 10.382], [8.16, 1.966, 3.13], [0.789, 2.619, 2.166], [6.131, 13.911, 4.831], [4.135, 8.284, 0.789], [2.011, 2.024, 9.875], [0.97, 12.237, 1.039], [13.915, 4.992, 10.989], [9.113, 1.454, 14.523], [0.414, 9.775, 2.131], [2.922, 9.103, 3.092], [2.258, 11.959, 5.327], [8.272, 13.214, 14.551], [3.42, 14.226, 4.236], [10.318, 0.151, 9.356], [7.728, 10.152, 0.252], [6.035, 5.572, 3.513], [12.384, 0.375, 1.809], [2.773, 6.729, 11.781], [2.653, 1.352, 7.193], [11.323, 2.316, 10.736], [11.056, 3.856, 6.083], [1.355, 12.987, 7.759], [10.703, 0.209, 5.649], [8.544, 4.904, 5.274]]}}, "run_times": ["melt and quench on a learned NEP in LAMMPS, and an anneal on PET-MAD-S 1.6, 6 runs (97 to 103 atoms): 970 to 1,230 s each on 4 vCPUs (AMD EPYC).", "r²SCAN+rVV10 relaxation in VASP, 6 runs (97 to 103 atoms): 638 to 3,373 s each on 16 vCPUs (AMD EPYC, Intel Xeon).", "r²SCAN response to a field in VASP (97 atoms): 1,353 s on 16 vCPUs (Intel Xeon).", "r²SCAN+rVV10 force constants in VASP (97 atoms): 674 s on 16 vCPUs (AMD EPYC).", "r²SCAN+rVV10 elastic constants in VASP, 6 runs (97 to 103 atoms): 923 to 2,077 s each on 16 vCPUs (AMD EPYC).", "HSE06 levels in VASP, 4 runs (97 to 103 atoms): 212 to 247 s each on 16 vCPUs (AMD EPYC).", "r²SCAN optical spectrum in VASP, 4 runs (97 to 103 atoms): 332 to 824 s each on 16 vCPUs (AMD EPYC, Intel Xeon).", "r²SCAN response to a field in VASP, with no result, 3 runs: 113 to 13,853 s each on 16 vCPUs (AMD EPYC, Intel Xeon)."]}